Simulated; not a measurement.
{"formula": "K2AgSb3O9", "space_group": "Pn-3", "property": "relaxed structure and formation energy", "method": {"name": "r²SCAN", "program": "dft", "known_error": "On oxides and halides in our tests, it missed measured formation enthalpies by 0.07 eV per atom and volumes by 1% on average. Its competing phases and elements may have used any of our builds. Put on one zero, their energies agreed within 0.13 meV per atom in nine of ten, but about one magnetic run in fifty ended in another state."}, "notes": ["A learned potential took the relaxation's first steps, and DFT finished it. No distortion of lower symmetry was looked for, except any that an order of spins or orbitals brings, so the crystal may be unstable against one.", "The values with spin–orbit coupling rest on a further run, with no atom moved. All the others leave it out.", "The hull is built from a list of measured and predicted phases of these elements, in the same method. Most of those were relaxed by a learned potential and then loosely by DFT, which in a few left the potential's cell as it was.", "In our tests the cohesive energies of 22 transition metals missed by 0.4 eV per atom on average, and a compound carries its elements' errors in proportion.", "A label such as O1 counts that element's sites, in the structure's order.", "The formation energy is relative to bcc K, fcc Ag, rhombohedral Sb and O₂ molecules.", "Our list of phases has no other structure of this formula, so none was compared.", "r²SCAN puts Cu's and Ag's filled d levels too high, so such a compound's gap is typically 0.8 to 1.5 eV too narrow, and can close.", "With spin–orbit coupling a gap in r²SCAN is usually too narrow, so it needn't be nearer the real one than the gap without."], "caution": "Some of these results are doubtful; see the notes after them.", "structure": {"origin_choice": 2, "cell": {"a": 9.528}, "sites": [["K", "8e", 0.3976, 0.3976, 0.3976], ["Ag", "4b", 0, 0, 0], ["Sb", "12g", 0.0912, 0.75, 0.25], ["O", "12f", 0.612, 0.25, 0.25], ["O", "24h", 0.0393, 0.0897, 0.7506]], "relaxed_in": "r²SCAN", "before_relaxation": {"source": "a guess, made by putting other elements into another crystal's structure, and relaxing or resizing it with learned potentials", "space_group": "Pn-3", "origin_choice": 2, "cell": {"a": 9.548}, "sites": [["K", "8e", 0.398, 0.398, 0.398], ["Ag", "4b", 0, 0, 0], ["Sb", "12g", 0.0913, 0.75, 0.25], ["O", "12f", 0.6124, 0.25, 0.25], ["O", "24h", 0.0393, 0.0893, 0.7503]]}}, "values": {"formation_energy_eV_per_atom": -1.578, "energy_above_hull_meV_per_atom": 0, "cohesive_energy_eV_per_atom": 4.1, "band_gap_eV": 1.77, "gap_is_direct": false, "least_direct_gap_eV": 1.79, "density_g_per_cm3": 5.34, "volume_Å3_per_atom": 14.42, "magnetic_order": "none", "formation_energy_with_spin_orbit_eV_per_atom": -1.57, "band_gap_with_spin_orbit_eV": 1.67, "least_direct_gap_with_spin_orbit_eV": 1.69, "dimensions_of_bonding": 3, "is_polar": false, "nearest_neighbours_Å": {"Sb–O": 1.97, "Ag–O": 2.55, "K–O": 2.68}, "neighbours": {"K": "6 O (3 at 2.68 and 3 at 2.85 Å) [3 more O at 3.42 Å]", "Ag": "6 O at 2.55 Å", "Sb": "6 O (2 at 1.97, 2 at 2.00 and 2 at 2.01 Å) [SbO₆ octahedron, angles 82 to 102°]", "O1": "2 Sb at 2.00 Å (98° apart) and 2 K at 2.85 Å", "O2": "2 Sb at 1.97 and 2.01 Å (129° apart), 1 Ag at 2.55 Å and 1 K at 2.68 Å"}, "shortest_distances_of_other_pairs_Å": {"Sb–Sb": 3.03, "K–K": 3.38, "Ag–Sb": 3.48, "K–Sb": 3.64}, "lowest_mixture_of_other_formulas": [{"formula": "KSbO3", "space_group": "Pn-3", "share_of_atoms": 0.667, "formation_energy_eV_per_atom": -1.786, "structure_is_from": "the Materials Project"}, {"formula": "AgSbO3", "space_group": "Fd-3m", "share_of_atoms": 0.333, "formation_energy_eV_per_atom": -1.151, "structure_is_from": "the Materials Project"}], "energy_above_that_mixture_meV_per_atom": -4}, "notes_on_the_results": {"notes": ["Through its 6 O, Ag shares edges with 6 Sb. Through its 6 O, Sb shares edges with 2 Ag and 1 Sb, and corners with 4 Sb (Sb–O–Sb 129°). That count leaves out K.", "The relaxed crystal is itself among the listed phases, one built by analogy with a form of K₂NaSb₃O₉.", "No moments survive from a start with parallel spins.", "The band gap is indirect, from R to Γ. The least direct gap lies at Γ.", "Its band edges weren't searched for again with spin–orbit coupling, so its gap with that may be too wide."]}, "run_times": {"relaxation_and_ground_state": ["The learned potential PET-MAD, first guess at the structure, which DFT may not use (60 atoms): 14 s on 4 vCPUs (Intel Xeon).", "r²SCAN single point, 2 runs (60 atoms): 17 s (3×3×3 k-mesh, spin-polarised) and 20 s (54 k-points) on 16 vCPUs (Intel Xeon).", "r²SCAN single point (60 atoms, 2×2×2 k-mesh): 22 s on 4 vCPUs (Intel Xeon).", "r²SCAN relaxation (60 atoms, 3×3×3 k-mesh, 5 steps): 14 s on 16 vCPUs (Intel Xeon).", "r²SCAN single point with band energies, 2 runs (60 atoms, 3×3×3 k-mesh): 10 s (bands at 4 k-points) and 19 s (bands at 18 k-points) on 16 vCPUs (Intel Xeon).", "r²SCAN+SOC single point with band energies (60 atoms, 2×2×2 k-mesh, bands at 8 k-points): 50 s on 16 vCPUs (Intel Xeon).", "Together these used 37 vCPU-minutes."]}}